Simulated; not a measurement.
{"formula": "Lu2TiO5", "space_group": "C2/c", "property": "Seebeck coefficient against doping and temperature", "of": {"carriers": "electrons"}, "method": {"name": "Boltzmann equation at a constant relaxation time, on HSE06's bands with spin–orbit coupling, as our own script fitted them to its levels and r²SCAN's", "program": "The DFT code and BoltzTraP2 26.3.1", "known_error": "In our only tests with gaps over 1 eV in r²SCAN, on three oxides and TiCoSb, whose gaps reach 2.2 eV, it fell short of all 14 measured coefficients, typically by a third."}, "notes": ["BoltzTraP2 interpolated the bands from 256 k-points that symmetry leaves distinct, and misses further points near the edges by about 3 meV.", "Each mass is that of one parabolic band with as many electrons and the same conductivity or Seebeck coefficient.", "While one sign of carrier conducts, the coefficient depends on how the relaxation time changes with energy, and not on its length. The second set of values has scattering in proportion to the density of states, which in doped crystals missed measurements by more, nearly always falling short, and sometimes had the wrong sign.", "Doping only moves the Fermi level in the static crystal's bands, which is crude at 10²¹ per cm³. Phonon drag and polarons are left out, and whether the crystal can be so doped or so heated isn't calculated.", "The remaining notes are on the crystal's structure and ground state.", "In a wide-gap oxide of Ti, V, Nb, Ta, Mo or W, the gap in r²SCAN is typically 0 to 15% below the measured edge of absorption, by our tests."], "caution": "Some of these results are doubtful; see the notes after them.", "structure": {"cell": {"a": 11.428, "b": 5.192, "c": 7.387, "beta": 113.73}, "sites": [["Lu", "8f", 0.1395, 0.489, 0.2552], ["Ti", "4a", 0, 0, 0], ["O", "4e", 0, 0.169, 0.25], ["O", "8f", 0.0741, 0.3188, 0.9584], ["O", "8f", 0.1704, 0.1501, 0.6405]], "relaxed_in": "r²SCAN", "starting_structure": "a calculated one from the Alexandria database"}, "values": {"net_doping_per_cm3": [1e+18, 1e+19, 1e+20, 1e+21], "seebeck_coefficient_microvolt_per_K": {"300 K": [-705, -507, -309, -120], "600 K": [-772, -574, -376, -181], "900 K": [-811, -613, -414, -218]}, "seebeck_coefficient_with_scattering_by_density_of_states_microvolt_per_K": {"300 K": [-683, -485, -288, -99], "600 K": [-743, -544, -346, -149], "900 K": [-777, -579, -381, -183]}, "seebeck_coefficient_by_axis_microvolt_per_K": {"best conducting": {"300 K": [-712, -514, -316, -128], "600 K": [-782, -583, -385, -190], "900 K": [-819, -620, -422, -225]}, "second": {"300 K": [-695, -497, -298, -103], "600 K": [-747, -549, -350, -152], "900 K": [-781, -583, -385, -187]}, "third": {"300 K": [-659, -462, -269, -150], "600 K": [-859, -661, -467, -294], "900 K": [-922, -724, -526, -329]}}, "conductivity_over_relaxation_time_1e18_per_ohm_m_s": {"300 K": [0.0076, 0.076, 0.75, 7.1], "600 K": [0.0065, 0.065, 0.65, 6.1], "900 K": [0.0054, 0.054, 0.54, 5.1]}, "conductivity_over_relaxation_time_by_axis_1e18_per_ohm_m_s": {"best conducting": {"300 K": [0.014, 0.14, 1.4, 14], "600 K": [0.013, 0.13, 1.3, 13], "900 K": [0.012, 0.12, 1.1, 11]}, "second": {"300 K": [0.008, 0.08, 0.79, 7.0], "600 K": [0.006, 0.06, 0.59, 5.2], "900 K": [0.0044, 0.044, 0.43, 3.8]}, "third": {"300 K": [0.00028, 0.0027, 0.026, 0.17], "600 K": [0.00028, 0.0028, 0.028, 0.3], "900 K": [0.00038, 0.0038, 0.038, 0.41]}}, "fermi_level_above_the_conduction_band_bottom_eV": {"300 K": [-0.16, -0.1, -0.04, 0.05], "600 K": [-0.36, -0.24, -0.12, 0.02], "900 K": [-0.58, -0.4, -0.22, -0.03]}, "conductivity_mass_in_electron_masses": {"300 K": [3.7, 3.7, 3.7, 4.0], "600 K": [4.3, 4.3, 4.3, 4.6], "900 K": [5.2, 5.2, 5.2, 5.5]}, "seebeck_mass_in_electron_masses": {"300 K": [5.2, 5.2, 5.1, 4.5], "600 K": [4.3, 4.3, 4.3, 4.1], "900 K": [3.9, 3.9, 3.9, 3.7]}, "highest_power_factor_over_relaxation_time_1e10_W_per_m_K2_s": {"300 K": 11, "600 K": 20, "900 K": 24}, "doping_at_that_power_factor_per_cm3": {"300 K": 5e+20, "600 K": 1e+21, "900 K": 1e+21}, "seebeck_coefficient_at_that_power_factor_microvolt_per_K": {"300 K": -167, "600 K": -181, "900 K": -218}, "gap_of_these_bands_eV": 4.65}, "ground_state": {"method": "r²SCAN", "program": "dft", "energy_above_hull_meV_per_atom": 65, "magnetic_order": "none"}, "notes_on_the_results": {"notes": ["The bands are r²SCAN's, corrected by a fit to HSE06's own levels at 54 k-points. Near the edges the fit misses a point that is left out of it by about 16 meV, on average.", "The bands have a gap of 4.65 eV, against a gap of 3.21 eV in r²SCAN with spin–orbit coupling.", "Within 0.3 eV of their bottom, the conduction bands have minima at the zone-boundary point k = (0.5, 0.5, 0) (one valley), at Γ (one valley, 0.14 eV higher), at a point near k = (0.01, 0.11, 0) (one valley, 0.19 eV higher) and at Γ (one valley, 0.30 eV higher). Here k is in the reciprocal axes of the conventional cell. Near the valence band's top the fit misses one of HSE06's own levels by 71 meV. Valleys with a barrier of under 15 meV between them count as one.", "The values without an axis are for grains of all orientations side by side. In so low a symmetry the axes are the conductivity's principal ones, which are found anew at each doping and temperature. It can conduct under 5% as well along the third as it does at best, so the coefficient there is of little use.", "The highest power factor is sought among the dopings of 10¹⁷ to 10²¹ per cm³ that give the coefficient the carriers' own sign, and leave the Fermi level within 0.5 eV of the gap. At 600 and 900 K it is still rising at one of those limits.", "The remaining notes are on the crystal's structure and ground state.", "The crystal lies 65 meV per atom above another structure of this formula, one from the Materials Project in space group Pnma."]}, "run_times": {"this_property": ["r²SCAN+SOC single point with band energies, 7 runs (16 atoms, 60 k-points): from 23 s (bands at 58 k-points) to 89 s (bands at 55 k-points) on 16 vCPUs, summing to 4.8 min.", "Gaussian-process model of a hybrid's correction to the bands, 4 runs: 2 to 4 s each on 4 vCPUs (AMD EPYC), summing to 11 s.", "HSE06+SOC single point with band energies, 6 runs (16 atoms, 30 k-points, light settings): from 1.9 min (bands at 9 k-points) to 2.5 min (bands at 6 k-points) on 32 vCPUs (Intel Xeon), summing to 13 min.", "BoltzTraP2, band interpolation and Boltzmann transport (16 atoms, 16 bands, 256 irreducible k-points): 7 s on 4 vCPUs (AMD EPYC).", "BoltzTraP2, band interpolation and search for valleys (16 atoms, 16 bands, 256 irreducible k-points): 4 s on 4 vCPUs (AMD EPYC).", "Together these used 8.4 vCPU-hours."]}}